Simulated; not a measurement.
{"formula": "Y3IrAgAuIn3", "space_group": "P-6", "property": "Mössbauer parameters", "of": {"nucleus": "193Ir"}, "method": {"name": "r²SCAN", "program": "dft", "known_error": "These runs use's own PAW data, which differ from the ground state's."}, "notes": ["Spin–orbit coupling is left out, which can move the gradients at and beside Ir, Au and In. In our tests it moved some heavy elements' by next to nothing, and Bi's in Bi₂Se₃ by over half."], "values": {"sites": {"Ir": {"isomer_shift_mm_per_s": 1.18, "quadrupole_splitting_mm_per_s": 6.7, "Vzz_1e21_V_per_m2": 43.5, "asymmetry": 0, "Vzz_axis": "along c"}}}, "structure": {"cell": {"a": 7.832, "c": 3.781}, "sites": [["Y", "3j", 0.3121, 0.0647, 0], ["Ir", "1b", 0, 0, 0.5], ["Ag", "1c", "1/3", "2/3", 0], ["Au", "1f", "2/3", "1/3", 0.5], ["In", "3k", 0.0654, 0.6663, 0.5]], "relaxed_in": "r²SCAN", "starting_structure": "a calculated one from the Open Quantum Materials Database"}, "ground_state": {"method": "r²SCAN", "program": "dft", "energy_above_hull_meV_per_atom": 0, "magnetic_order": "none"}, "notes_on_the_results": {"notes": ["The parameters are for atoms at rest. Velocities are for the γ ray of 73 keV. The splitting has the sign of eQVzz, for the ground level's tabulated quadrupole moment Q of +751 mb (Stone, IAEA, INDC(NDS)-0833, 2021).", "By Löwdin's projections in the DFT code, Ir's d orbitals hold 8.14 electrons, and dxy + dx²−y² − (dxz + dyz)/2 − dz² is −0.01, with z along the axis of Vzz. These counts move charge from anions to cations, so they compare only between sites with like neighbours, and to about 0.03 electron. A positive imbalance makes Vzz more positive, but uneven p orbitals, which aren't counted, often outweigh it.", "The isomer shift is against Ir metal, from the density at the nucleus by a straight line that is fitted to the measured shifts of 7 sites. So few sites make the known error itself unsure, and five of them are complex ions, which we calculated in salts of our own choice."]}, "run_times": {"this_property": ["r²SCAN single point with electric field gradients (9 atoms, 2,376 k-points): 4.3 min on 4 vCPUs (Intel Xeon).", "r²SCAN single point with electric field gradients on a coarser k-mesh as a check (9 atoms, 1,088 k-points): 76 s on 4 vCPUs (Intel Xeon).", "r²SCAN single point (9 atoms, 637 k-points): 41 s on 4 vCPUs (AMD EPYC).", "Together these used 25 vCPU-minutes."]}}